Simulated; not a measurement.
{"title": "Diffusion of Sn through HfN, by N vacancies", "series": ["Guests in HfN, on the N site", "Sn in conducting nitrides, on a non-metal's site"], "method": "Plane-wave PAW DFT in our DFT code, in a neutral periodic cell of the ideal crystal, of fixed size, at 0 K, with no zero-point energy or spin–orbit coupling. The learned potential PET-OMat-S 1.0 proposed starting structures, and gives none of the values. r²SCAN relaxed them with quicker settings: a 2×2×2 k-mesh, a smearing of 0.2 eV, coarser grids, larger cores for a host's late metals, and plane waves that fade out around 390 eV. r²SCAN's energies are single points at those structures, on a 6×6×6 mesh (interpolated from a coarser one) with that cutoff at 510 eV and a search for lower electronic and magnetic states, and are extrapolated from a smearing of 0.1 eV to none. PBEsol, RPBE and optB86b-vdW gave single points on the coarse mesh, with spin only where r²SCAN has moments and with those structures stretched to each one's own lattice, and take r²SCAN's correction for the mesh.", "search": "The potential found 5 forms and tried 51 paths between them. r²SCAN then made 6 relaxations, screened the saddles that could matter by single points, and made 4 climbing-image elastic bands, from bent starts. No saddle's vibrations were calculated. The search allows one vacancy, within 5.8 Å of the guest, and at most one host atom on a wrong site, so it leaves out clusters of vacancies. This is diffusion through the perfect lattice, while in a real film grain boundaries are often much faster.", "definitions": "The migration barrier is the highest saddle of the lowest path found on which the guest can travel without end, over the defect's lowest form. The pair has to travel as a whole, so the vacancy must also get round the guest, or leave it and come back. A binding energy is positive where the two attract. The activation energies are the highest saddle over the lone guest on its site, with and without the cost of making the vacancy, and hold at low temperature while few guests are paired. But where a vacancy costs less than the binding energy, most guests on these sites are paired in equilibrium, so the one with equilibrium vacancies counts from the pair, and equals the migration barrier. Clusters aren't allowed for. A guest that prefers another sort of site has to pay that difference too. A removed host atom goes to a reservoir at either of two limits. Each is where the host meets that pure element (hexagonal close-packed Hf; N₂ gas) or, if that comes first, where the other element's vacancies cost nothing. Each method has its own limits, which are named as in r²SCAN. These are outer bounds, which ignore antisites, the host's other compounds and any that the guest would form. A relaxation volume is by how much the defect would swell a free crystal, and directions are on the conventional cell's three axes.", "known_errors": "Against measurements, the main method's activation energies with equilibrium vacancies, taken at a pure element's chemical potential or midway between the two and not at these records' narrower limits, were 51% off on average (2.25 eV, and at worst 101% too high, for Mo in MoSi₂) for 10 cases in TiC, ZrC, NbC, NiAl, MoSi₂, TiSi₂, CoSi₂ and TiN, and 9 were too high. That misses our mark for the values. The other functionals erred alike. The cell's size and the search's limits explain a part. The rest, which wasn't tested, is probably that real samples are off stoichiometry, and diffuse by clusters of defects or along boundaries. So diffusion in a real film may be many decades faster. The barrier wasn't checked apart from the other terms. In tests, a final mesh 1.6 times as dense moved 9 barriers by 0.01 eV on average (0.4% of their size, and 0.03 eV at most), and 21 vacancies' formation energies by 0.03 eV on average (1.4% of their size, and 0.13 eV at most). Cells of twice the size moved 14 barriers by 0.09 eV on average (3.0% of their size, and 0.39 eV at most), and 12 vacancies' formation energies by 0.07 eV on average (2.3% of their size, and 0.29 eV at most). VASP in our DFT code's place moved 7 barriers by 0.01 eV on average (0.3% of their size, and 0.02 eV at most), and 4 vacancies' formation energies by 0.01 eV on average (0.3% of their size, and 0.02 eV at most). The search can miss a lower path or form. Of 53 routes that a test searched again, twice as hard and with other potentials, 4 ended with a saddle or a resting form over 0.1 eV lower, and 2 with one that much higher, by up to 23% of the barrier. Binding energies are less sure in proportion. The denser mesh moved 7 of them by 0.03 eV on average (9% of their size, and 0.06 eV at most), and the larger cells moved 10 by 0.04 eV (10%, and 0.14 eV at most).", "host": {"name": "HfN", "structure": "rock salt", "space_group": "Fm-3m (225)", "r²SCAN lattice constants, Å": [4.526, 4.526, 4.526], "r²SCAN bulk modulus, GPa": 282, "supercell": "128 sites, at least 12.8 Å from their images", "formation energy, eV per atom": {"r²SCAN": -1.88, "PBEsol": -1.88, "RPBE": -1.46, "optB86b-vdW": -1.88}, "r²SCAN mean Bader charges, e": {"Hf": 2.02, "N": -2.02}, "r²SCAN chemical potentials, in eV from the pure elements'": {"Hf-rich (where N vacancies cost nothing)": {"Hf": -0.43, "N": -3.33}, "N-rich (where Hf vacancies cost nothing)": {"Hf": -1.31, "N": -2.44}}}, "values": {"migration barrier, eV": {"r²SCAN": 3.09, "PBEsol": 3.23, "RPBE": 2.79, "optB86b-vdW": 3.16}, "vacancy's formation energy, eV": {"against pure N": {"r²SCAN": 3.33, "PBEsol": 3.4, "RPBE": 2.54, "optB86b-vdW": 3.44}, "Hf-rich (where N vacancies cost nothing)": {"r²SCAN": 0.0, "PBEsol": 0.0, "RPBE": 0.0, "optB86b-vdW": 0.0}, "N-rich (where Hf vacancies cost nothing)": {"r²SCAN": 0.89, "PBEsol": 1.9, "RPBE": 0.77, "optB86b-vdW": 1.66}}, "activation energy with equilibrium vacancies, eV": {"Hf-rich (where N vacancies cost nothing)": {"r²SCAN": 3.09, "PBEsol": 3.23, "RPBE": 2.79, "optB86b-vdW": 3.16}, "N-rich (where Hf vacancies cost nothing)": {"r²SCAN": 3.62, "PBEsol": 4.82, "RPBE": 3.25, "optB86b-vdW": 4.49}}, "binding energy of the lowest pair, eV": {"r²SCAN": 0.36, "PBEsol": 0.3, "RPBE": 0.3, "optB86b-vdW": 0.33}, "activation energy at a fixed concentration of vacancies, eV": {"r²SCAN": 2.74, "PBEsol": 2.92, "RPBE": 2.48, "optB86b-vdW": 2.83}, "r²SCAN binding energy of a pair 5.54 Å apart, partly with the quicker settings, eV": 0.02, "the path's highest hop that moves the guest": {"in which": "the guest moves 2.97 Å", "its top over the lowest pair, eV": {"r²SCAN": 2.69, "PBEsol": 2.79, "RPBE": 2.59, "optB86b-vdW": 2.77}}, "directions": "That barrier is for travel in all three dimensions.", "agreement": "r²SCAN, PBEsol, RPBE and optB86b-vdW put the migration barrier from 2.79 to 3.23 eV, a spread of 14% of r²SCAN's value."}, "rates": {"about": "Each is log₁₀ of a rate in s⁻¹, as ν exp(−E/kT) with that functional's energy. ν is 17 THz, the frequency in a sine-shaped well of the limiting hop's r²SCAN height, length and mass. That leaves out the entropy and the number of equivalent hops, which can add two or more decades, and an error of 0.1 eV is 0.75 decades at 400 °C.", "one pair's passages over the highest saddle": {"100 °C": {"r²SCAN": -28.5, "PBEsol": -30.3, "RPBE": -24.4, "optB86b-vdW": -29.5}, "400 °C": {"r²SCAN": -9.9, "PBEsol": -10.9, "RPBE": -7.6, "optB86b-vdW": -10.4}, "800 °C": {"r²SCAN": -1.3, "PBEsol": -1.9, "RPBE": 0.2, "optB86b-vdW": -1.6}}}, "the lowest form, in r²SCAN": {"form": "The guest is on a site of N, 0.11 Å from its centre. Empty site: N (4.4 Å from the guest).", "guest's nearest atoms' distances, Å": {"Hf": [2.52, 2.52, 2.52, 2.52, 2.55, 2.57], "N": [3.19, 3.19, 3.2, 3.2, 3.26, 3.27, 3.27, 3.27]}, "guest's Bader charge, e": -1.46, "guest's Bader volume, Å³": 21.4, "guest's moment, μB": 0.0, "relaxation volume, Å³": 22.0, "atoms around the guest (x y z from it, Å)": "Hf -0.11 0.00 2.52; Hf -0.11 2.52 0.00; Hf -0.11 -2.52 0.00; Hf -0.12 0.00 -2.52; Hf 2.55 0.00 0.00; Hf -2.57 0.01 0.01; N 2.19 0.00 -2.33; N 2.19 -2.33 0.00; N 2.19 0.00 2.33; N 2.19 2.33 0.00; N -0.10 -2.30 -2.30; N -0.11 2.31 2.31; N -0.10 -2.31 2.31; N -0.10 2.31 -2.31; N -2.40 -2.30 0.01; N -2.40 0.01 -2.30; N -2.40 2.31 0.00; N -2.40 0.00 2.31"}, "the highest saddle, in r²SCAN": {"on a hop in which": "an atom of N moves 1.85 Å", "that atom's nearest atoms' distances, Å": {"Hf": [1.97, 2.0, 2.03]}, "guest's nearest atoms' distances, Å": {"Hf": [2.49, 2.51, 2.52, 2.58, 2.59, 2.63], "N": [3.0, 3.13]}, "guest's Bader charge, e": -1.55, "guest's Bader volume, Å³": 22.7, "guest's moment, μB": 0.0, "relaxation volume, Å³": 30.7, "atoms around the guest (x y z from it, Å)": "Hf -0.40 -0.39 2.43; Hf -0.16 2.47 -0.39; Hf 2.48 -0.18 -0.40; Hf -0.16 -2.57 -0.23; Hf -2.57 -0.18 -0.26; Hf -0.13 -0.14 -2.63; N 1.34 0.58 2.62; N 2.21 2.20 -0.31; N -2.44 2.16 -0.24; N -0.16 -2.51 2.11; N 2.17 -2.45 -0.26; N -2.55 -0.18 2.07; N -0.11 2.17 -2.57; N 2.17 -0.12 -2.57; N -2.43 -2.44 -0.22; N -2.41 -0.12 -2.52"}, "path": {"about": "Energies here are r²SCAN's with the quicker settings, over form A, which is the lowest with the final ones. These hops can be repeated without end, and each round advances the guest by 1.6 Å along [1 0 1] on average.", "forms": {"A": {"energy, eV": 0.0, "form": "The guest is on a site of N, 0.11 Å from its centre. Empty site: N (4.4 Å from the guest)."}, "B": {"energy, eV": 0.19, "form": "The guest is on a site of N, 0.12 Å from its centre. Empty site: N (3.1 Å from the guest)."}, "C": {"energy, eV": 2.72, "form": "The guest is on a site of N, 0.34 Å from its centre. Empty or shared sites: N (2.9 Å from the guest), N (2.9 Å from the guest). An atom of N (3.2 Å from the guest) lies off the sites, 1.96 Å from an atom of Hf."}}, "hops": [{"from": "B", "to": "C", "in which": "an atom of N moves 1.85 Å", "top, eV": 3.22}, {"from": "C", "to": "B", "in which": "an atom of N moves 1.85 Å", "top, eV": 3.22}, {"from": "B", "to": "B", "in which": "the guest moves 2.97 Å", "top, eV": 2.76}]}, "run_times": ["r²SCAN relaxation of the perfect supercell, in our DFT code (128 atoms): 129 s on 16 vCPUs (AMD EPYC).", "r²SCAN single points at the full cutoff, on the fine mesh with a search for lower electronic states, and on the coarse mesh, in our DFT code, 5 runs (127 to 128 atoms): 49 to 66 s each on one H100.", "single points in PBEsol, RPBE, optB86b-vdW, in our DFT code, 4 runs (127 to 128 atoms): 206 to 2,488 s each on 8 vCPUs (AMD EPYC, Intel Xeon).", "relaxations of a reference crystal or molecule in each functional, in our DFT code, 8 runs (2 to 4 atoms): 8 to 29 s each on 8 vCPUs (AMD EPYC).", "a search for forms and paths with the learned potential PET-OMat-S 1.0, which only proposes structures (127 atoms): 622 s on 8 vCPUs (AMD EPYC).", "a stretch of the search for the lowest path, which is many r²SCAN relaxations and elastic bands, in our DFT code, 2 runs (127 atoms): 765 to 3,133 s each on 16 vCPUs (Intel Xeon).", "r²SCAN single points at the full cutoff, on the fine mesh with a search for lower electronic states, and on the coarse mesh, in our DFT code (127 atoms): 1,791 s on 32 vCPUs (AMD EPYC 9755).", "a search for single sites' forms with the learned potential PET-OMat-S 1.0, which only proposes structures, 2 runs (127 to 128 atoms): 105 to 258 s each on 4 vCPUs (AMD EPYC, Intel Xeon).", "r²SCAN relaxations of one site, in our DFT code, 2 runs (127 to 128 atoms): 124 to 371 s each on 8 vCPUs (AMD EPYC, Intel Xeon)."]}